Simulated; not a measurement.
{"formula": "BeI2", "space_group": "Ibam", "property": "point defect", "of": {"defect": "interstitial H"}, "method": {"name": "HSE06 supercell at one k-point, with the atoms held where r²SCAN+rVV10 left them after a search in PBEsol, and corrected for its size", "program": "VASP 6.6.1, with our DFT code for the band gap and the permittivities, and pydefect 0.10.1 for the correction", "known_error": "Hydrogen's levels were 0.09 eV from measured ones on average in eight semiconductors, though in wide gaps it came out deep where a shallow state is also seen."}, "notes": ["Charges from +1 to −1 were calculated, in a supercell of 48 atoms whose images lie 12.0 Å apart. There, at one mean-value k-point, away from Γ, VASP relaxed ten defect structures with PBEsol, and then, with r²SCAN+rVV10, the best at each charge that the defect held. A relaxation stops, often at its first step in the second functional, once it is predicted to gain under 4 meV more in the first or 8 meV in the second, and that gain is counted. One that runs out of steps may have up to 50 meV left. The size correction (after Kumagai and Oba) uses a static permittivity of 4.0 to 6.1 by axis.", "Only the nearest neighbours are listed, so longer bonds may be left out.", "The remaining notes are on the crystal's structure and ground state.", "A real form can lie above another if it is made at high pressure or temperature. DFT can also misrank two forms, as r²SCAN puts rutile above anatase, and hcp Co above bcc.", "The gap of a halide in r²SCAN+rVV10 is typically 25 to 35% too narrow, by our tests.", "With spin–orbit coupling a gap in r²SCAN+rVV10 is usually too narrow, so it needn't be nearer the real one than the gap without."], "caution": "Some of these results are doubtful; see the notes after them.", "values": {"host_band_gap_eV": 4.78, "stable_charges": [1, -1], "transition_levels": [{"charges": "+1/-1", "above_valence_band_eV": 1.67, "below_conduction_band_eV": 3.11}]}, "structure": {"cell": {"a": 5.985, "b": 11.329, "c": 6.01}, "sites": [["Be", "4a", 0, 0, 0.25], ["I", "8j", 0.224, 0.1186, 0]], "relaxed_in": "r²SCAN+rVV10", "starting_structure": "a measured one from the Crystallography Open Database"}, "ground_state": {"method": "r²SCAN+rVV10", "program": "our DFT code", "energy_above_hull_meV_per_atom": 13, "magnetic_order": "none"}, "notes_on_the_results": {"notes": ["VASP then ran HSE06 on three of the defect's structures and on the perfect cell, with the atoms held. Those are the states that were stable in r²SCAN or might become so, and the hybrid hasn't tested any other charge. The valence-band top is the perfect cell's highest level, moved by r²SCAN's step from its k-point to the true top, and the gap of 4.8 eV is HSE06's by our DFT code. These values leave out spin–orbit coupling, which narrows the ground state's gap by 0.34 eV.", "As the Fermi level rises through the gap, the defect's charge goes from +1 to −1. (+1/−1) lies 1.67 eV above the valence-band top and 3.11 eV below the conduction-band bottom. It takes more than one electron at once (negative U), and there the charge 0 lies 0.67 eV higher.", "Counting from the valence-band top, the study from r²SCAN+rVV10's energies, in the same gap, has (+1/−1) at 1.62 eV.", "At a charge of +1, it has 1 I at 1.72 Å. At a charge of −1, it has 2 Be at 1.43 Å, and 2 Be atoms have moved 1.1 to 1.2 Å towards it.", "HSE06 often makes so wide a gap too narrow, by a few tenths of an eV or, in the widest, by over 2 eV, so levels may lie further from one edge or both than is given, and one just inside the true gap may be missed.", "The remaining notes are on the crystal's structure and ground state.", "The crystal lies 13 meV per atom above another structure of this formula, a measured one (COD 1526855) in space group I4_1/acd."]}, "run_times": {"this_property": ["Our DFT code, r²SCAN single point, 2 runs (6 atoms): 6 s (48 k-points) and 10 s (200 k-points) on 4 vCPUs (AMD EPYC).", "Our DFT code, r²SCAN single point with band energies, 3 runs (6 atoms, 48 k-points): from 6 s (bands at 11 k-points) to 11 s (bands at 77 k-points) on 4 vCPUs (AMD EPYC), summing to 24 s.", "Our DFT code, HSE06 single point with band energies (6 atoms, 32 k-points, bands at 4 k-points): 47 s on 16 vCPUs (Intel Xeon).", "Our DFT code, r²SCAN single point with band energies (6 atoms, 5×5×5 k-mesh, bands at 4 k-points): 6 s on 4 vCPUs (Intel Xeon).", "Our DFT code, r²SCAN DFPT Γ-point phonons, permittivity and Born charges with their ground state (6 atoms, 48 k-points, further k-points of its own for the field's response): 17 s on 16 vCPUs (Intel Xeon).", "pydefect, finite-size charge corrections, 12 runs: 1 to 2 s each on 4 vCPUs (AMD EPYC), summing to 22 s.", "Its runs, timed or not, include those on the perfect crystal, and the semilocal search for the defect's structures."]}}